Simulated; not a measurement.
{"formula": "Rb2PdI2Br2", "space_group": "Pmm2", "property": "band gap", "method": {"name": "HSE06, without phonons or spin–orbit coupling, but for the values that name the coupling", "program": "dft", "known_error": "In our tests on nine compounds of Pd, Pt or Ir without moments, none an oxide, fluoride or chloride, HSE06 missed the measured gap by 0.3 eV on average, either way."}, "notes": ["The change that spin–orbit coupling makes to the gap is from HSE06 made self-consistent with it.", "Coordinates of k are in the reciprocal axes of the conventional cell."], "structure": {"cell": {"a": 4.578, "b": 7.801, "c": 7.794}, "sites": [["Rb", "1a", 0, 0, 0], ["Rb", "1b", 0, 0.5, 0.4391], ["Pd", "1c", 0.5, 0, 0.4709], ["I", "2h", 0.5, 0.2363, 0.7071], ["Br", "2h", 0.5, 0.2262, 0.2439]], "relaxed_in": "r²SCAN+rVV10", "starting_structure": "a calculated one from the Open Quantum Materials Database"}, "values": {"band_gap_eV": 1.9, "gap_type": "indirect", "valence_top_at": "zone-boundary point k = (0.5, 0, 0)", "conduction_bottom_at": "zone-boundary point k = (0, 0.5, 0.5)", "least_direct_gap_eV": 2.17, "least_direct_gap_at": "zone-boundary point k = (0, 0.5, 0.5)", "band_gap_with_spin_orbit_eV": 1.82, "least_direct_gap_with_spin_orbit_eV": 2.06}, "ground_state": {"method": "r²SCAN+rVV10", "program": "dft", "energy_above_hull_meV_per_atom": 46, "band_gap_eV": 1.18, "band_gap_with_spin_orbit_eV": 1.07, "magnetic_order": "none"}, "run_times": {"this_property": ["HSE06 single point with band energies (7 atoms, 54 k-points, bands at 10 k-points): 36 s on 16 vCPUs (Intel Xeon).", "HSE06 single point (7 atoms, 16 k-points): 11 s on 16 vCPUs (Intel Xeon).", "HSE06+SOC single point (7 atoms, 16 k-points): 73 s on 16 vCPUs (Intel Xeon).", "Together these used 32 vCPU-minutes."]}}